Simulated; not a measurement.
{"formula": "Mn2TiS4", "space_group": "Imma", "property": "lattice thermal conductivity", "of": {"temperature_K": 300}, "method": {"name": "the phonons' Boltzmann equation with three-phonon, four-phonon and isotope scattering but none by electrons or spins, and wave-like tunnelling between branches, on forces from r²SCAN", "program": "The DFT code, phono3py 4.13 and FourPhonon 1.3, with our own scripts for the force constants", "known_error": "In our test on six metals, against the lattice's part in published calculations that have the electrons' scattering, three came within 15% and three were about 2 to 4 times too high, and four carbides and nitrides that we checked for their high values were 4 to 9 times too high."}, "notes": ["The crystal is taken as perfectly ordered, and any mixing of its elements on one kind of site, as in a solid solution, would usually lower the conductivity, and greatly if their masses differ widely.", "The conductivity is a mean over directions, for the perfect lattice as it is at 0 K, whether or not that survives to this temperature.", "The force constants were fitted to the forces in 100 randomly displaced supercells, without the long-range forces of Born charges, which need a gap.", "The forces are those of the ferrimagnetic state that was calculated, at 0 K. Heat that the spins carry is left out, and so is their scattering of phonons. That scattering would lower the lattice's part, above all where the spins are disordered.", "In r²SCAN the crystal has no gap, or one of under 0.1 eV. Heat that electrons carry, which is most of a good metal's, is left out, and so is their scattering of phonons. In our test, InAs, InSb and black phosphorus, whose calculated gaps are under 0.1 eV, came within 13% of their measured conductivities. Cu, TiC and θ-TaN came within 15% of the lattice's part in published calculations that have that scattering, but W was 4 times as high. Al was about 2 to 3.5 times as high as published even without it. TiN, HfN, TaC and NbC, which were checked for their high values, were 4 to 9 times as high as published lattice parts.", "The strongest bonds set the cubic forces' share, which says little of a loosely held atom.", "The carriers' medians are weighted by the heat that each mode carries, and that of the free path needn't be the product of the other two. These medians follow whichever modes still carry the heat, so more scattering can raise them.", "Branches are counted from the lowest at each wavevector.", "The phonons' mesh has 490 wavevectors, and a listed mode's share of the heat is that of all its equivalent wavevectors together. The modes nearest Γ also stand for the longer waves that the mesh misses, so their shares, and those of the lowest frequencies, depend on the mesh.", "Tunnelling between branches is in the conductivity, and is left out of the shares of the heat and of the medians.", "An element's sites are numbered in the order in which the structure lists them.", "The heat capacity and the diffusivity too are the vibrations' alone.", "The supercells' electrons are smeared by 0.2 eV, which weakens any anomaly that comes from the Fermi surface.", "Wavevectors q are in the reciprocal axes of the conventional cell.", "The remaining notes are on the crystal's structure and ground state.", "Without a U, r²SCAN can turn an insulating sulfide or selenide with moments into a metal, as r²SCAN did GaV₄S₈ in our tests, though most such metals had no gap in HSE06 either.", "r²SCAN can give a metal moments that are too large, or that the real one lacks, and can choose the wrong order."], "caution": "Some of these results are doubtful; see the notes after them.", "structure": {"cell": {"a": 7.146, "b": 7.213, "c": 10.526}, "sites": [["Mn", "4a", 0, 0, 0], ["Mn", "4e", 0, 0.25, 0.6155], ["Ti", "4c", 0.25, 0.25, 0.25], ["S", "8h", 0, 0.0156, 0.248], ["S", "8i", 0.2353, 0.25, 0.018]], "relaxed_in": "r²SCAN", "starting_structure": "a calculated one from the Alexandria database"}, "values": {"conductivity_W_per_m_K": 2.9, "conductivity_by_axis_W_per_m_K": {"a": 3.1, "b": 2.8, "c": 2.8}, "isotopically_pure_conductivity_W_per_m_K": 2.9, "conductivity_in_100_nm_grains_W_per_m_K": 1.9, "conductivity_by_axis_within_one_100_nm_grain_W_per_m_K": {"a": 2.2, "b": 1.8, "c": 1.8}, "frequency_below_which_heat_is_carried_in_100_nm_grains_cm-1": {"50%": 52, "90%": 153}, "percent_of_heat_by_the_lowest_three_branches_in_100_nm_grains": 74, "lattice_thermal_diffusivity_mm2_per_s": 1.5, "isochoric_heat_capacity_MJ_per_m3_K": 1.95, "heat_carriers": {"median_free_path_nm": 50, "median_speed_km_per_s": 2.9, "median_lifetime_ps": 13, "percent_of_heat_capacity_that_carries_half_the_heat": 0.36}, "frequency_below_which_heat_is_carried_cm-1": {"50%": 42, "90%": 120}, "percent_of_heat_by_frequency_cm-1": {"0 to 20": 5, "20 to 40": 42, "40 to 60": 27, "60 to 80": 11, "80 to 100": 3, "100 to 120": 4, "120 to 140": 3, "140 to 160": 2, "160 to 180": 1, "over 180": 5}, "percent_of_heat_by_branch": {"1": 23, "2": 34, "3": 27, "4": 1, "5": 0, "6": 1, "7 to 42": 15}, "modes_that_carry_the_most_heat": [{"branch": 3, "at": "q = (0, 1/7, 0)", "equivalent_wavevectors": 2, "frequency_cm-1": 36, "speed_km_per_s": 5.4, "lifetime_ps": 49, "percent_of_heat": 6.5}, {"branch": 3, "at": "q = (1/7, 0, 0)", "equivalent_wavevectors": 2, "frequency_cm-1": 38, "speed_km_per_s": 5.5, "lifetime_ps": 24, "percent_of_heat": 3.5}, {"branch": 2, "at": "q = (0, 0, 1/5)", "equivalent_wavevectors": 2, "frequency_cm-1": 20, "speed_km_per_s": 3.1, "lifetime_ps": 79, "percent_of_heat": 3.3}, {"branch": 3, "at": "q = (1/7, 0, 1/5)", "equivalent_wavevectors": 4, "frequency_cm-1": 53, "speed_km_per_s": 5.5, "lifetime_ps": 13, "percent_of_heat": 3.0}, {"branch": 3, "at": "q = (0, 1/7, 1/5)", "equivalent_wavevectors": 4, "frequency_cm-1": 52, "speed_km_per_s": 5.5, "lifetime_ps": 13, "percent_of_heat": 3.0}, {"branch": 1, "at": "q = (0, 0, 1/5)", "equivalent_wavevectors": 2, "frequency_cm-1": 20, "speed_km_per_s": 3.0, "lifetime_ps": 76, "percent_of_heat": 3.0}, {"branch": 2, "at": "q = (1/7, 1/7, 1/5)", "equivalent_wavevectors": 8, "frequency_cm-1": 35, "speed_km_per_s": 2.9, "lifetime_ps": 26, "percent_of_heat": 2.9}, {"branch": 3, "at": "q = (1/7, 1/7, 0)", "equivalent_wavevectors": 4, "frequency_cm-1": 47, "speed_km_per_s": 4.9, "lifetime_ps": 15, "percent_of_heat": 2.9}], "heat_capacity_weighted_anharmonic_linewidth_percent_of_frequency": 4.6, "cubic_forces_at_classical_thermal_displacements_percent_of_harmonic": 22, "four_phonon_percent_of_heat_carrying_phonons_scattering": 8, "tunnelling_percent_of_conductivity": 12}, "ground_state": {"method": "r²SCAN", "program": "dft", "energy_above_hull_meV_per_atom": 37, "magnetic_order": "ferrimagnetic"}, "notes_on_the_results": {"notes": ["The conductivity would be 8% higher without four-phonon scattering, and unchanged in the relaxation-time approximation.", "Our own correction for the longest sound waves, which phono3py's mesh samples poorly, gives 17% of the conductivity.", "The grains' walls are taken to scatter every phonon. The conductivity in grains includes 0.35 W/(m K) of tunnelling, which was calculated again with the walls' scattering added to the modes' widths. The values by axis within one grain include tunnelling.", "Tunnelling isn't calculated again for the mean values without four-phonon scattering and with one isotope of each element, but is held at 0.35 W/(m K).", "By the fitted force constants, the lowest optical mode at Γ is 79 cm⁻¹, moving the atoms mostly along c, with 79% of its kinetic energy on Mn (68% on Mn1 and 10% on Mn2) and 18% on S (18% on S1); and the lowest mode of the waves that double the cell, at q = (0, 1/2, 1/2), is 49 cm⁻¹, moving the atoms mostly along a, with 43% of its kinetic energy on S (27% on S1 and 16% on S2), 31% on Ti and 27% on Mn (14% on Mn1 and 13% on Mn2). A mode can be low because its atoms are heavy, so these shares needn't show which atom is held most loosely.", "At 300 K its phonons are strongly damped. Heat then also shifts their frequencies, which is left out, and can change the value by a third or more.", "A separate calculation of its harmonic spectrum, by frozen waves, found no imaginary mode at its own wavevectors."]}, "run_times": {"this_property": ["Drawing of randomly displaced supercells: 2 s on 4 vCPUs (AMD EPYC).", "r²SCAN single point, 104 runs (spin-polarised): from 43 s (42 atoms, 24 k-points) to 7.0 min (70 atoms, 24 k-points) on 16 vCPUs (Intel Xeon), summing to 3.1 h.", "phono3py and FourPhonon, phonon Boltzmann transport with three-phonon scattering and randomly sampled four-phonon processes, after a fit of force constants to given forces (14 atoms, 490 three-phonon q-points): 2.9 min on 16 vCPUs (Intel Xeon).", "Together these used 51 vCPU-hours."]}}